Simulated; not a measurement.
{"formula": "AlP", "space_group": "F-43m", "property": "the optical frequencies, with the atoms that move in each", "method": {"name": "lattice dynamics at Γ, starting from the crystal as relaxed in PBE", "program": "our DFT code", "run_in": "PBE", "as_run": ["Our DFT code calculated the vibrations at Γ by perturbation theory in PBE, for the relaxed crystal."], "in_general": "The harmonic frequencies at the zone centre of the primitive cell are calculated in the ground state's own method and magnetic order, for a metal or an insulator. They leave out the longitudinal shift, anharmonicity and the rest of the zone, so they can't show that a crystal is stable. Against 15 or more crystals' measurements, r²SCAN's and HSE06's highest frequency was typically 2 or 3% off, more if soft. Our DFT code gives the force constants, or VASP the forces on displaced atoms, from which our own scripts take them. The scripts impose the crystal's symmetry and the acoustic sum rule, and find the modes."}, "notes": ["Our DFT code calculated the vibrations at Γ by perturbation theory in PBE, for the relaxed crystal."], "structure": {"cell": {"a": 5.508}, "sites": [["Al", "4a", 0, 0, 0], ["P", "4c", 0.25, 0.25, 0.25]], "relaxed_in": "PBE", "starting_structure": "a measured one from the Crystallography Open Database"}, "values": {"lowest_optical_vibration_at_Γ_in_cm⁻¹": 427, "highest_vibration_at_Γ_without_the_longitudinal_shift_in_cm⁻¹": 427}, "notes_on_the_results": {"notes": ["Optical vibrations at Γ in cm⁻¹: 427 (×3). Its kinetic energy is 53% Al and 47% P. In a polar crystal these are the transverse frequencies.", "Each element's frequency in cm⁻¹, if one of its atoms moved in every primitive cell, all in step, with the other atoms held, as a root mean square over sites and directions: Al 312 and P 291. That leaves out the forces between an atom and its own copies, the nearest 3.9 Å away, so an atom that moved alone could be far faster. The root mean square of all the frequencies at Γ, with the three acoustic ones as zero, is 302 cm⁻¹."]}, "run_times": {"this_calculation": ["Our DFT code, PBE DFPT Γ-point phonons with their ground state (2 atoms, 6×6×6 k-mesh): 1 s on 4 vCPUs (Intel Xeon)."]}}